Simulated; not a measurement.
{"formula": "CuMoO4", "space_group": "P-1", "property": "band gap", "method": {"name": "HSE06, without phonons or spin–orbit coupling", "program": "dft", "known_error": "In our tests on nine magnetic oxides of copper, HSE06's gap was always wider than the measured one, by 1.4 eV on average."}, "notes": ["Whether the gap is direct is judged in the zone of the magnetic cell, which is twice as large as the crystal's primitive cell and folds its bands.", "Excitations within a partly filled d shell can absorb light far below this gap.", "The remaining notes are on the crystal's structure and ground state.", "A crystal with this formula and space group has been made, but this one began from another, predicted structure, and needn't have the same arrangement of atoms.", "r²SCAN can choose the wrong magnetic order, or give one to a crystal that really has none."], "values": {"band_gap_eV": 3.67, "gap_type": "indirect", "least_direct_gap_eV": 3.73, "sizes_of_the_largest_moments_within_atomic_spheres_μB": {"Cu": 0.76}}, "structure": {"cell": {"a": 6.315, "b": 7.158, "c": 7.373, "alpha": 74.16, "beta": 73.01, "gamma": 85.3}, "sites": [["Cu", "2i", 0.1857, 0.1869, 0.1611], ["Cu", "2i", 0.1921, 0.8021, 0.499], ["Mo", "2i", 0.218, 0.2348, 0.64], ["Mo", "2i", 0.2205, 0.7685, 0.9947], ["O", "2i", 0.1306, 0.1879, 0.4328], ["O", "2i", 0.1389, 0.8569, 0.7551], ["O", "2i", 0.1442, 0.8071, 0.2485], ["O", "2i", 0.1421, 0.1595, 0.9208], ["O", "2i", 0.2109, 0.5227, 0.0414], ["O", "2i", 0.2186, 0.4816, 0.5907], ["O", "2i", 0.4992, 0.1724, 0.0904], ["O", "2i", 0.5031, 0.8301, 0.4206]], "relaxed_in": "r²SCAN", "starting_structure": "a calculated one from the Open Quantum Materials Database"}, "ground_state": {"method": "r²SCAN", "program": "dft", "energy_above_hull_meV_per_atom": 16, "band_gap_eV": 1.36, "magnetic_order": "antiferromagnetic"}, "notes_on_the_results": {"notes": ["The remaining notes are on the crystal's structure and ground state.", "The crystal lies 16 meV per atom above another structure of this formula, a measured one (COD 1535336) in space group P-1 too but with its atoms arranged differently."]}, "run_times": {"this_property": ["HSE06 single point with band energies (48 atoms, 16 k-points, bands at 7 k-points, spin-polarised): 90 s on 32 vCPUs (AMD EPYC)."]}}